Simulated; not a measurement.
{"formula": "PbTe", "space_group": "Fm-3m", "property": "relaxed structure and ground state", "method": {"name": "r²SCAN", "program": "VASP 6.6.1", "in_general": "The crystal is relaxed with density functional theory in VASP, a plane-wave PAW code, using r²SCAN, a meta-GGA functional, with spin. DFT starts from a learned potential's guess (PET-MAD or PET-OMat) where that lies near the starting structure, and from the starting structure too where the guess goes far. A few collinear magnetic orders are tried wherever a moment survives, and the relaxation keeps the starting symmetry unless such an order lowers it. All this is at 0 K, for perfectly ordered crystals, without zero-point energy, spin–orbit coupling, a Hubbard U or long-range dispersion forces. VASP gives the energies, forces and stresses, and our own optimiser moves the atoms and the cell, with the stress corrected for the finite cutoff.", "caveats": ["Spin–orbit coupling, which is left out, may narrow or close this gap. In our tests on 186 insulators with lead, pooled over methods from PBE and r²SCAN to hybrids and G₀W₀, it took 0.3 eV off the gap in the median, and up to 1.4."]}, "structure": {"cell": {"a": 6.538}, "sites": [["Pb", "4a", 0, 0, 0], ["Te", "4b", 0.5, 0.5, 0.5]], "relaxed_in": "r²SCAN", "starting_structure": "a measured one from the Crystallography Open Database", "before_relaxation": {"space_group": "Fm-3m", "cell": {"a": 6.454}, "sites": [["Pb", "4a", 0, 0, 0], ["Te", "4b", 0.5, 0.5, 0.5]]}}, "values": {"volume_Å3_per_atom": 34.93, "density_g_per_cm3": 7.96, "formation_energy_eV_per_atom": -0.505, "cohesive_energy_eV_per_atom": 3.04, "band_gap_eV": 1.1, "least_direct_gap_eV": 1.1, "magnetic_order": "none"}, "measured": ["Measured at 298 K: a = 6.454 Å (Noda et al., Acta Crystallographica C, 1987; COD 9011358). The relaxed volume is 4.0% larger."], "notes_on_the_results": {"notes": ["Relaxed PbTe: space group Fm-3m, 2 atoms in the primitive cell, 34.93 Å³ per atom, 7.96 g/cm³", "Neighbours: Pb has 6 Te at 3.27 Å [PbTe₆ octahedron]. Te has 6 Pb at 3.27 Å.", "Formation energy: −0.505 eV per atom, from fcc Pb (space group Fm-3m) and trigonal Te (space group P3_121).", "Magnetism: no moments survive from a start with parallel spins.", "Band gap (r²SCAN): 1.10 eV, direct, at L. Spin–orbit coupling, which is left out, may narrow or close this gap. In our tests on 186 insulators with lead, pooled over methods from PBE and r²SCAN to hybrids and G₀W₀, it took 0.3 eV off the gap in the median, and up to 1.4."]}, "run_times": {"this_calculation": ["VASP, r²SCAN single point, 2 runs (2 atoms): 17 s (4×4×4 k-mesh, spin-polarised, light settings) and 18 s (7×7×7 k-mesh) on 4 vCPUs (AMD EPYC).", "The learned potential PET-OMat, finite-difference Hessian to precondition DFT's relaxation (2 atoms): 13 s on 4 vCPUs (AMD EPYC).", "VASP, r²SCAN relaxation (2 atoms, 4×4×4 k-mesh, 3 steps): 40 s on 4 vCPUs (AMD EPYC).", "VASP, r²SCAN single point with band energies (2 atoms, 5×5×5 k-mesh, bands at 61 k-points): 29 s on 4 vCPUs (AMD EPYC).", "Together these used 7.8 vCPU-minutes."]}}